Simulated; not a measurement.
{"formula": "Sr2Au3Zn", "space_group": "Fmmm", "property": "Bader charges", "method": {"name": "r²SCAN, with Bader's analysis of the density", "program": "our DFT code", "known_error": "In our tests on over 100 crystals, our DFT code's and VASP's mean charges of an element differed by 0.01 e in the median, and by about 0.3 e at most, in perchlorates, where our DFT code's match a calculation with all the electrons."}, "notes": ["Sites are numbered by element in the order of the structure's list, and are given only where an element's atoms differ by 0.05 e or more.", "A Bader charge is not an oxidation state: in a salt it's usually smaller, and in an alloy it also counts how the atoms share the space.", "Our own script averages the atoms' charges, and gives any maximum of the density on a bond between two like atoms of a non-metal or metalloid to those atoms.", "Electrons between the atoms, as in an electride, count as an atom's unless the density has a maximum there.", "The values leave out spin–orbit coupling."], "values": {"mean_charges_e": {"Sr": 1.44, "Au": -0.97, "Zn": 0.02}, "charges_of_unlike_sites_e": {"Au1": -1.0, "Au2": -0.95}, "mean_basin_volumes_Å3": {"Sr": 19.2, "Au": 30.9, "Zn": 20.1}}, "structure": {"cell": {"a": 8.078, "b": 9.311, "c": 16.083}, "sites": [["Sr", "8f", 0.25, 0.25, 0.25], ["Sr", "8g", 0.2442, 0, 0], ["Au", "8i", 0, 0, 0.1736], ["Au", "16m", 0, 0.2383, 0.4132], ["Zn", "8i", 0, 0, 0.3334]], "relaxed_in": "r²SCAN", "starting_structure": "a calculated one from the Alexandria database"}, "ground_state": {"method": "r²SCAN", "program": "our DFT code", "energy_above_hull_meV_per_atom": 1, "magnetic_order": "none"}, "run_times": {"this_property": ["Our DFT code, r²SCAN single point with Bader charges (12 atoms, 288 k-points): 14 s on 16 vCPUs (AMD EPYC)."]}}